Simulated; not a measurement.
{"formula": "MgVNi6", "space_group": "P4/mmm", "property": "relaxed structure and formation energy", "method": {"name": "r²SCAN", "program": "dft", "known_error": "On magnetic metals in our tests, it missed measured formation enthalpies by 0.08 eV per atom and volumes by 2% on average. Its competing phases and elements may have used any of our builds. Put on one zero, their energies agreed within 0.13 meV per atom in nine of ten, but about one magnetic run in fifty ended in another state."}, "notes": ["A learned potential took the relaxation's first steps, and DFT finished it. No distortion of lower symmetry was looked for, except any that an order of spins or orbitals brings, so the crystal may be unstable against one.", "The hull is built from a list of measured and predicted phases of these elements, in the same method. Most of those were relaxed by a learned potential and then loosely by DFT, which in a few left the potential's cell as it was.", "In our tests the cohesive energies of 22 transition metals missed by 0.4 eV per atom on average, and a compound carries its elements' errors in proportion.", "The states at the Fermi level are averaged over about 0.1 eV.", "A label such as Ni1 counts that element's sites, in the structure's order.", "The formation energy is relative to hcp Mg, bcc V and ferromagnetic fcc Ni.", "Our list of phases has no other structure of this formula, so none was compared."], "caution": "Some of these results are doubtful; see the notes after them.", "values": {"formation_energy_eV_per_atom": -0.167, "energy_above_hull_meV_per_atom": 8, "cohesive_energy_eV_per_atom": 4.45, "band_gap_eV": 0.0, "states_at_fermi_level_per_eV_per_atom": 0.6, "unenhanced_sommerfeld_coefficient_mJ_per_K2_per_mol_of_atoms": 1.42, "density_g_per_cm3": 7.91, "volume_Å3_per_atom": 11.22, "magnetic_order": "ferrimagnetic", "kind_of_order_is_decided_in_this_method": true, "net_moment_μB_per_formula_unit": 0.59, "dimensions_of_bonding": 3, "is_polar": false, "nearest_neighbours_Å": {"Ni–Ni": 2.45, "V–Ni": 2.45, "Mg–Ni": 2.52}, "neighbours": {"Mg": "12 Ni (4 at 2.52 and 8 at 2.57 Å) [cuboctahedron]", "V": "12 Ni (8 at 2.45 and 4 at 2.52 Å) [cuboctahedron]", "Ni1": "4 Mg at 2.52 Å and 8 Ni at 2.57 Å [cuboctahedron]", "Ni2": "8 Ni at 2.45 Å and 4 V at 2.52 Å [cuboctahedron]", "Ni3": "2 V at 2.45 Å, 8 Ni (2 at 2.45, 4 at 2.52 and 2 at 2.57 Å) and 2 Mg at 2.57 Å [cuboctahedron]"}, "shortest_distances_of_other_pairs_Å": {"Mg–V": 3.53, "Mg–Mg": 3.56, "V–V": 3.56}, "lowest_mixture_of_other_formulas": [{"formula": "VNi3", "space_group": "I4/mmm", "share_of_atoms": 0.5, "formation_energy_eV_per_atom": -0.223, "structure_is_from": "the Materials Project"}, {"formula": "MgNi2", "space_group": "P6_3/mmc", "share_of_atoms": 0.375, "formation_energy_eV_per_atom": -0.167, "structure_is_from": "the Materials Project"}, {"formula": "Ni", "share_of_atoms": 0.125}], "energy_above_that_mixture_meV_per_atom": 8}, "structure": {"cell": {"a": 3.564, "c": 7.063}, "sites": [["Mg", "1a", 0, 0, 0], ["V", "1b", 0, 0, 0.5], ["Ni", "1c", 0.5, 0.5, 0], ["Ni", "1d", 0.5, 0.5, 0.5], ["Ni", "4i", 0, 0.5, 0.262]], "relaxed_in": "r²SCAN", "before_relaxation": {"source": "a guess, made by putting other elements into a known structure and scaling its cell", "space_group": "P4/mmm", "cell": {"a": 3.588, "c": 7.164}, "sites": [["Mg", "1a", 0, 0, 0], ["V", "1b", 0, 0, 0.5], ["Ni", "1c", 0.5, 0.5, 0], ["Ni", "1d", 0.5, 0.5, 0.5], ["Ni", "4i", 0, 0.5, 0.2609]]}}, "notes_on_the_results": {"notes": ["DFT often gives a metal weak moments that the real one lacks, so this one's may not be real."]}, "run_times": {"relaxation_and_ground_state": ["The learned potential PET-OMat, first guess at the structure, which DFT may not use (8 atoms): 6 s on 4 vCPUs (AMD EPYC).", "r²SCAN single point, 18 runs (8 atoms): from 7 s (384 k-points, light settings) to 49 s (384 k-points, spin-polarised, light settings) on 4 vCPUs (Intel Xeon), summing to 6.5 min.", "r²SCAN single point, 4 runs (16 atoms, spin-polarised, light settings): from 12 s (192 k-points) to 51 s (200 k-points) on 16 vCPUs, summing to 97 s.", "r²SCAN relaxation (8 atoms, 432 k-points, spin-polarised, 5 steps): 12 s on 16 vCPUs (Intel Xeon).", "r²SCAN single point with band energies (8 atoms, 968 k-points, bands at 234 k-points, spin-polarised): 20 s on 16 vCPUs (Intel Xeon).", "Together these used 61 vCPU-minutes."]}}